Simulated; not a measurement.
{"series": "added HX (3.4 per nm², or 1/2 for each (1×1) cell of the unreconstructed face), on Si(100)-(2×1), with one H on each dimer atom", "what_changes": "the halogen X", "about": "These values are gathered from the members' own records, and the series may have further members that aren't given here. A pair of members is compared in the methods that have both. The methods disagree on it if two put it in opposite orders, each by more than any stated margin, and it's otherwise too close to tell if one is within that margin. Signs are counted likewise. A percentage is null where the mean size is within the margin. Agreement between methods doesn't show that they're right.", "quantities": [{"quantity": "the mean energy of HX(g) → HX(surface, split or whole), in eV", "methods_and_checks": ["r²SCAN+rVV10, on the lowest structures that a search on learned potentials and DFT's relaxations found. A mean or a change counts from the starting surface. RPBE, rev-vdW-DF2 and HSE06 are single points on the r²SCAN+rVV10 structures and lattice, and of those only rev-vdW-DF2 has dispersion. The cell keeps the untreated lattice, so a modified layer can be strained. Energies have no zero-point, thermal or spin–orbit terms, and none is a barrier. Against measurements, r²SCAN+rVV10 overbound atoms on metals by a mean 12% of their bonds (28% for halogens), where RPBE erred by 5%, and its shifts of levels were off by 38%. Both missed our marks. No binding energy was checked on a semiconductor."], "members": [{"member": "F", "note": "Back bonds broken in the cell: 4. Added atoms that lie beneath a neighbour: 0. Atoms other than H, N, O, S and halogens that lie over 1.2 Å from the starting places that they best match: 1 Si (up to 4.3 Å; 1 lifted by over 1.5 Å, and at most 2.2). Still whole: 0 of the 4 HF.", "r²SCAN+rVV10": -1.37, "RPBE": -0.9, "rev-vdW-DF2": -1.24, "HSE06": -1.12}, {"member": "Cl", "note": "Back bonds broken in the cell: 4. Added atoms that lie beneath a neighbour: 0. Atoms other than H, N, O, S and halogens that lie over 1.2 Å from the starting places that they best match: 1 Si (up to 4.2 Å; 1 lifted by over 1.5 Å, and at most 2.3). Still whole: 0 of the 4 HCl.", "r²SCAN+rVV10": -0.96, "RPBE": -0.46, "rev-vdW-DF2": -0.89, "HSE06": -0.7}], "agreement": {"margin": 0.03, "all methods": {"on_each_member's_sign": {"agree": 2, "disagree": 0}, "on_each_pair's_order": {"agree": 1, "disagree": 0}}, "RPBE against r²SCAN+rVV10": {"on_each_member's_sign": {"agree": 2, "disagree": 0}, "on_each_pair's_order": {"agree": 1, "disagree": 0}, "mean_difference": 0.485, "mean_absolute_difference_as_percent_of_the_mean_size": 41.6, "mean_absolute_difference_in_changes_between_members_as_percent_of_their_mean_size": 7.3}, "rev-vdW-DF2 against r²SCAN+rVV10": {"on_each_member's_sign": {"agree": 2, "disagree": 0}, "on_each_pair's_order": {"agree": 1, "disagree": 0}, "mean_difference": 0.1, "mean_absolute_difference_as_percent_of_the_mean_size": 8.6, "mean_absolute_difference_in_changes_between_members_as_percent_of_their_mean_size": 14.6}, "HSE06 against r²SCAN+rVV10": {"on_each_member's_sign": {"agree": 2, "disagree": 0}, "on_each_pair's_order": {"agree": 1, "disagree": 0}, "mean_difference": 0.255, "mean_absolute_difference_as_percent_of_the_mean_size": 21.9, "mean_absolute_difference_in_changes_between_members_as_percent_of_their_mean_size": 2.4}}}, {"quantity": "the rise of the vacuum level over the slab's inside, in eV", "methods_and_checks": ["r²SCAN+rVV10, on the lowest structures that a search on learned potentials and DFT's relaxations found. A mean or a change counts from the starting surface. RPBE, rev-vdW-DF2 and HSE06 are single points on the r²SCAN+rVV10 structures and lattice, and of those only rev-vdW-DF2 has dispersion. The cell keeps the untreated lattice, so a modified layer can be strained. Energies have no zero-point, thermal or spin–orbit terms, and none is a barrier. Against measurements, r²SCAN+rVV10 overbound atoms on metals by a mean 12% of their bonds (28% for halogens), where RPBE erred by 5%, and its shifts of levels were off by 38%. Both missed our marks. No binding energy was checked on a semiconductor. A rebuilt layer's shift of levels depends on the structure that its search ended in, which all the methods share. In 76 such layers a second search moved it by a mean 22% (0.24 eV) in r²SCAN+rVV10, and by up to 2 eV, with a change of sign. It moved 78 plain overlayers' shifts by a mean 4%, and seven of those by 0.05 to 0.5 eV."], "members": [{"member": "F", "r²SCAN+rVV10": 0.59, "RPBE": 0.56, "rev-vdW-DF2": 0.57, "HSE06": 0.63}, {"member": "Cl", "r²SCAN+rVV10": 0.5, "RPBE": 0.49, "rev-vdW-DF2": 0.49, "HSE06": 0.54}], "agreement": {"margin": 0.03, "all methods": {"on_each_member's_sign": {"agree": 2, "disagree": 0}, "on_each_pair's_order": {"agree": 1, "disagree": 0}}, "RPBE against r²SCAN+rVV10": {"on_each_member's_sign": {"agree": 2, "disagree": 0}, "on_each_pair's_order": {"agree": 1, "disagree": 0}, "mean_difference": -0.02, "mean_absolute_difference_as_percent_of_the_mean_size": 3.7, "mean_absolute_difference_in_changes_between_members_as_percent_of_their_mean_size": 22.2}, "rev-vdW-DF2 against r²SCAN+rVV10": {"on_each_member's_sign": {"agree": 2, "disagree": 0}, "on_each_pair's_order": {"agree": 1, "disagree": 0}, "mean_difference": -0.015, "mean_absolute_difference_as_percent_of_the_mean_size": 2.8, "mean_absolute_difference_in_changes_between_members_as_percent_of_their_mean_size": 11.1}, "HSE06 against r²SCAN+rVV10": {"on_each_member's_sign": {"agree": 2, "disagree": 0}, "on_each_pair's_order": {"agree": 1, "disagree": 0}, "mean_difference": 0.04, "mean_absolute_difference_as_percent_of_the_mean_size": 7.3, "mean_absolute_difference_in_changes_between_members_as_percent_of_their_mean_size": 0.0}}}, {"quantity": "the energy to take off SiX₃(g), in eV", "methods_and_checks": ["r²SCAN+rVV10. Each value is one local removal from the lowest structure that a search found, with ligands from within 5 Å. What stays behind was only relaxed, so a value is an upper bound, and can jump by several eV between members with the atom that was within reach and how well its hole heals. All the methods share those structures, so their agreement doesn't make such a jump a trend in etching. None has been checked against a measurement. RPBE, rev-vdW-DF2 and HSE06 are single points on the r²SCAN+rVV10 structures and lattice, and of those only rev-vdW-DF2 has dispersion. The cell keeps the untreated lattice, so a modified layer can be strained. Energies have no zero-point, thermal or spin–orbit terms, and none is a barrier."], "members": [{"member": "F", "note": "Bonds cut: 1 Si–Si. It had 3 of its 3 ligands already.", "r²SCAN+rVV10": 3.12, "RPBE": 2.56, "rev-vdW-DF2": 3.09, "HSE06": 2.97}, {"member": "Cl", "note": "Bonds cut: 1 Si–Si. It had 3 of its 3 ligands already.", "r²SCAN+rVV10": 2.96, "RPBE": 2.1, "rev-vdW-DF2": 2.98, "HSE06": 2.63}], "agreement": {"margin": 0.03, "all methods": {"on_each_member's_sign": {"agree": 2, "disagree": 0}, "on_each_pair's_order": {"agree": 1, "disagree": 0}}, "RPBE against r²SCAN+rVV10": {"on_each_member's_sign": {"agree": 2, "disagree": 0}, "on_each_pair's_order": {"agree": 1, "disagree": 0}, "mean_difference": -0.71, "mean_absolute_difference_as_percent_of_the_mean_size": 23.4, "mean_absolute_difference_in_changes_between_members_as_percent_of_their_mean_size": 187.5}, "rev-vdW-DF2 against r²SCAN+rVV10": {"on_each_member's_sign": {"agree": 2, "disagree": 0}, "on_each_pair's_order": {"agree": 1, "disagree": 0}, "mean_difference": -0.005, "mean_absolute_difference_as_percent_of_the_mean_size": 0.8, "mean_absolute_difference_in_changes_between_members_as_percent_of_their_mean_size": 31.3}, "HSE06 against r²SCAN+rVV10": {"on_each_member's_sign": {"agree": 2, "disagree": 0}, "on_each_pair's_order": {"agree": 1, "disagree": 0}, "mean_difference": -0.24, "mean_absolute_difference_as_percent_of_the_mean_size": 7.9, "mean_absolute_difference_in_changes_between_members_as_percent_of_their_mean_size": 112.5}}}, {"quantity": "the energy to take off SiX₂(g), in eV", "methods_and_checks": ["r²SCAN+rVV10. Each value is one local removal from the lowest structure that a search found, with ligands from within 5 Å. What stays behind was only relaxed, so a value is an upper bound, and can jump by several eV between members with the atom that was within reach and how well its hole heals. All the methods share those structures, so their agreement doesn't make such a jump a trend in etching. None has been checked against a measurement. RPBE, rev-vdW-DF2 and HSE06 are single points on the r²SCAN+rVV10 structures and lattice, and of those only rev-vdW-DF2 has dispersion. The cell keeps the untreated lattice, so a modified layer can be strained. Energies have no zero-point, thermal or spin–orbit terms, and none is a barrier."], "members": [{"member": "F", "note": "Bonds cut: 1 Si–Si and 1 Si–F. It had 2 of its 2 ligands already.", "r²SCAN+rVV10": 2.22, "RPBE": 1.52, "rev-vdW-DF2": 1.83, "HSE06": 1.9}, {"member": "Cl", "note": "Bonds cut: 1 Si–Cl and 1 Si–Si. It had 2 of its 2 ligands already.", "r²SCAN+rVV10": 2.11, "RPBE": 1.2, "rev-vdW-DF2": 1.78, "HSE06": 1.67}], "agreement": {"margin": 0.03, "all methods": {"on_each_member's_sign": {"agree": 2, "disagree": 0}, "on_each_pair's_order": {"agree": 1, "disagree": 0}}, "RPBE against r²SCAN+rVV10": {"on_each_member's_sign": {"agree": 2, "disagree": 0}, "on_each_pair's_order": {"agree": 1, "disagree": 0}, "mean_difference": -0.805, "mean_absolute_difference_as_percent_of_the_mean_size": 37.2, "mean_absolute_difference_in_changes_between_members_as_percent_of_their_mean_size": 190.9}, "rev-vdW-DF2 against r²SCAN+rVV10": {"on_each_member's_sign": {"agree": 2, "disagree": 0}, "on_each_pair's_order": {"agree": 1, "disagree": 0}, "mean_difference": -0.36, "mean_absolute_difference_as_percent_of_the_mean_size": 16.6, "mean_absolute_difference_in_changes_between_members_as_percent_of_their_mean_size": 54.5}, "HSE06 against r²SCAN+rVV10": {"on_each_member's_sign": {"agree": 2, "disagree": 0}, "on_each_pair's_order": {"agree": 1, "disagree": 0}, "mean_difference": -0.38, "mean_absolute_difference_as_percent_of_the_mean_size": 17.6, "mean_absolute_difference_in_changes_between_members_as_percent_of_their_mean_size": 109.1}}}]}